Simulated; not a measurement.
{"material": "amorphous SiO₂/largely crystalline HfO₂ with an oxide layer of 50% La and 50% Na", "family": "dipole layers between amorphous silica and largely crystalline hafnia", "design": {"dopant": "Na", "codopant": "La", "share": 50}, "added_cations_1e14_per_cm2": {"La": 3.63, "Na": 3.63}, "method": "Learned potentials made this structure. NEP89 quenched the two films, and PET-MAD relaxed them, and then, with every mass set to 25 u, melted the middle of the stack at 5000 K, held it at 3200 K for 4.5 ps, cooled it to 1400 K in 9 ps and then to 100 K, and relaxed it. r²SCAN at 500 eV (PAW, Γ point, dipole correction) then relaxed it for up to 12 steps, towards 0.12 eV/Å. Atoms tagged 0 stayed where the potentials put them, and those tagged 2 moved as one body. The undoped stacks' and crystalline oxides' values were calculated beforehand in the DFT code, with the same PAW files. A threshold shift is the vacuum step of a blank, which is the same stack with a layer of HfO₂, less this stack's.", "check_against_measurements": "This method missed its check: for six elements, differences between mean shifts were 0.32 V off, where 0.25 was allowed and predicting no change gives 0.44. That supports a large change's direction, and not its size. The other quantities are unchecked. No measured shift was compared for Na.", "limits": "There is no silicon channel, gate metal or fixed charge, and the layer was put at the interface by hand. The potentials have no explicit long-range electrostatics. PET-MAD's energies favour large dipoles more than r²SCAN's do, so it probably exaggerates differences between layers. The slab's free faces can set its gap. The melt's height is fixed by an assumed volume for each oxide, which the added thickness mostly repeats.", "note": "This is one small glass. Its step scatters from glass to glass by 0.6 to 1.2 V, depending on the layer, so only the mean of many is a prediction. A state's shares are as the DFT code divides it among the atoms, and another division would give other shares.", "zero_of_the_shifts": "The blank only adds HfO₂ to HfO₂, which should shift nothing, yet its vacuum step lies 0.26 ± 0.05 V from that of the stack with no layer, for an unknown cause. So the zero of these shifts is unsure by about that much, and those from the blank were mostly more negative than the measured ones.", "threshold_shift_of_all_cells_V": {"mean": -1.167, "standard_error": 0.083, "cells": 125, "mean_from_the_stack_with_no_layer": -0.897}, "r2SCAN": {"vacuum_step_hafnia_less_silica_eV": 0.152, "slab_gap_eV": 3.506, "highest_filled_state_shares": {"O": 0.91, "Si": 0.0, "Hf": 0.03, "La": 0.05, "Na": 0.0}, "lowest_empty_state_shares": {"O": 0.61, "Si": 0.13, "Hf": 0.04, "La": 0.08, "Na": 0.13}, "threshold_shift_V": -1.323, "largest_force_left_eV_per_angstrom": 0.13, "dopants": {"La": {"effective_coordination_number": 5.19, "oxygen_bond_angstrom": 2.389, "share_of_its_oxygens_on_Si": 0.21, "share_of_its_oxygens_on_Hf": 0.79}, "Na": {"effective_coordination_number": 3.85, "oxygen_bond_angstrom": 2.43, "share_of_its_oxygens_on_Si": 0.44, "share_of_its_oxygens_on_Hf": 0.56}}, "Si_O_Si_bridges": 46, "oxygens_on_one_Si": 4, "O_O_bonds": 0}, "structure_from_the_learned_potentials": {"cell_angstrom": [10.5, 10.5, 29.0], "elements": "O O O O O Si Si O O O O O O O Si O O Si O O O Si Si Si Si O O Si O O O Si O Si O O O O O O O Si O O O Si O Si O O Si Si O O Si O Si O O Si Si O O O Si O Si O O Si O Si Hf Hf Hf Hf Hf O O O O Hf O O Hf O Hf Hf Hf O O O O Hf O Hf O O O O O O O O O O O O O O O Hf Hf O Hf O Hf O O O Hf O Hf O O O O Hf O Hf O Hf Hf Hf O O O O O O O O O Hf O O La Na Na O O La Na O O O La La Na O", "tags": "1110111100111110000111101000101100000110110110000100000100101100011000012121212121222121221112221112222122112112122122121111221111112122122122111111111111111111", "positions_angstrom": [[3.331, 8.908, 12.96], [2.378, 7.791, 10.749], [2.243, 4.649, 10.23], [6.349, 4.383, 5.964], [6.918, 8.922, 9.549], [3.304, 7.512, 12.093], [1.777, 3.66, 11.407], [4.87, 7.534, 11.505], [3.03, 7.819, 6.317], [0.044, 4.913, 8.695], [10.492, 0.276, 10.152], [8.126, 4.013, 12.153], [7.584, 9.956, 11.891], [5.672, 2.792, 12.595], [2.686, 10.318, 13.457], [4.617, 9.996, 6.485], [5.6, 1.878, 5.971], [1.66, 4.864, 8.751], [2.139, 3.711, 7.719], [2.823, 6.241, 12.866], [7.55, 7.292, 11.545], [6.608, 3.734, 11.621], [2.468, 8.923, 9.606], [7.954, 4.515, 6.229], [6.129, 6.619, 11.052], [3.749, 8.804, 8.666], [10.024, 2.492, 7.65], [2.183, 3.877, 6.098], [5.887, 5.166, 11.686], [4.959, 3.397, 8.044], [1.491, 2.2, 10.806], [9.479, 3.146, 11.704], [3.728, 3.622, 5.668], [8.817, 10.15, 6.365], [9.662, 0.844, 5.633], [1.021, 2.878, 5.503], [1.15, 9.013, 8.663], [6.591, 3.065, 10.13], [6.28, 6.439, 9.446], [2.187, 6.271, 8.156], [0.325, 4.15, 12.005], [4.193, 2.288, 12.109], [5.723, 0.973, 8.443], [1.322, 0.167, 12.588], [2.582, 10.36, 10.365], [6.803, 7.678, 8.516], [1.872, 5.429, 5.689], [10.202, 9.527, 9.147], [5.679, 7.827, 7.347], [3.843, 0.925, 12.905], [5.149, 3.364, 6.416], [10.038, 2.383, 6.022], [9.385, 9.998, 7.866], [8.171, 4.303, 7.844], [5.798, 0.552, 6.861], [4.325, 2.058, 10.473], [9.48, 3.697, 8.592], [8.848, 3.365, 5.482], [9.541, 1.866, 12.6], [4.233, 8.568, 7.151], [7.928, 8.82, 10.896], [9.318, 3.101, 10.082], [7.244, 10.468, 6.482], [8.555, 5.945, 5.712], [9.135, 7.288, 6.431], [3.025, 3.408, 12.439], [5.395, 2.378, 9.245], [8.223, 7.359, 7.79], [0.26, 7.228, 6.609], [1.817, 6.752, 6.645], [8.934, 8.699, 5.63], [1.288, 0.623, 11.024], [0.982, 1.433, 23.081], [5.309, 4.963, 19.461], [3.577, 3.183, 21.996], [0.109, 8.461, 19.359], [8.825, 6.683, 21.973], [3.856, 3.256, 19.856], [2.46, 4.932, 21.701], [6.392, 10.216, 19.523], [7.705, 4.934, 21.689], [9.127, 4.86, 15.754], [4.948, 3.187, 23.47], [7.39, 10.177, 23.506], [6.242, 1.431, 23.093], [9.122, 6.56, 19.788], [3.578, 6.685, 21.994], [7.785, 3.127, 18.131], [8.823, 10.183, 21.972], [2.134, 3.181, 23.518], [9.313, 4.801, 17.747], [1.139, 6.704, 19.59], [3.998, 8.342, 17.79], [6.242, 4.933, 23.09], [10.192, 3.183, 23.448], [0.986, 4.93, 23.083], [6.649, 1.426, 17.688], [7.798, 3.32, 15.865], [2.889, 6.626, 15.998], [4.987, 1.439, 21.511], [4.987, 8.433, 21.51], [7.391, 6.683, 23.504], [2.132, 6.683, 23.51], [9.055, 10.211, 19.795], [7.706, 8.432, 21.686], [10.234, 1.436, 21.492], [6.771, 4.95, 17.937], [9.097, 3.217, 19.82], [10.235, 8.437, 21.493], [9.177, 8.408, 17.974], [3.91, 1.613, 17.83], [6.244, 8.43, 23.088], [7.792, 6.739, 18.209], [7.39, 3.184, 23.506], [0.986, 8.434, 23.081], [3.836, 6.712, 19.85], [3.575, 10.186, 21.993], [4.946, 10.186, 23.465], [10.258, 6.158, 14.614], [2.131, 10.184, 23.514], [2.824, 3.43, 17.945], [6.36, 6.754, 19.675], [5.192, 1.398, 19.387], [3.881, 10.188, 19.838], [10.193, 6.684, 23.448], [4.946, 6.685, 23.47], [1.049, 10.321, 19.11], [5.216, 8.497, 19.401], [1.206, 8.227, 17.542], [2.644, 6.705, 18.003], [4.063, 5.039, 17.902], [0.095, 4.921, 19.337], [8.823, 3.184, 21.973], [10.373, 1.424, 19.421], [2.459, 1.435, 21.698], [10.234, 4.931, 21.495], [6.372, 3.118, 19.601], [2.461, 8.437, 21.7], [4.985, 4.938, 21.51], [9.236, 1.519, 17.775], [10.19, 10.189, 23.447], [7.706, 1.432, 21.695], [1.134, 2.967, 19.133], [7.855, 10.186, 17.998], [2.984, 3.282, 15.99], [10.448, 3.468, 15.195], [2.005, 4.996, 14.787], [5.227, 2.583, 15.98], [5.155, 7.271, 16.099], [6.656, 8.441, 17.769], [9.398, 8.526, 10.172], [9.188, 1.607, 14.916], [9.615, 6.24, 12.289], [1.446, 5.016, 17.737], [2.327, 10.332, 15.0], [8.179, 6.682, 16.151], [2.697, 10.168, 17.39], [9.98, 8.2, 15.787], [5.314, 9.981, 11.267], [8.609, 10.084, 15.973]]}, "structure_after_r2SCAN": {"cell_angstrom": [10.5, 10.5, 29.0], "elements": "O O O O O Si Si O O O O O O O Si O O Si O O O Si Si Si Si O O Si O O O Si O Si O O O O O O O Si O O O Si O Si O O Si Si O O Si O Si O O Si Si O O O Si O Si O O Si O Si Hf Hf Hf Hf Hf O O O O Hf O O Hf O Hf Hf Hf O O O O Hf O Hf O O O O O O O O O O O O O O O Hf Hf O Hf O Hf O O O Hf O Hf O O O O Hf O Hf O Hf Hf Hf O O O O O O O O O Hf O O La Na Na O O La Na O O O La La Na O", "tags": "1110111100111110000111101000101100000110110110000100000100101100011000012121212121222121221112221112222122112112122122121111221111112122122122111111111111111111", "positions_angstrom": [[3.356, 8.93, 12.943], [2.382, 7.908, 10.747], [2.292, 4.688, 10.211], [6.349, 4.383, 5.964], [6.982, 8.91, 9.541], [3.404, 7.576, 12.002], [1.789, 3.705, 11.384], [4.959, 7.608, 11.467], [3.03, 7.819, 6.317], [0.044, 4.913, 8.695], [10.461, 0.301, 10.122], [8.122, 3.949, 12.161], [7.751, 9.911, 11.881], [5.684, 2.797, 12.571], [2.727, 10.369, 13.376], [4.617, 9.996, 6.485], [5.6, 1.878, 5.971], [1.66, 4.864, 8.751], [2.139, 3.711, 7.719], [2.893, 6.235, 12.6], [7.578, 7.263, 11.506], [6.63, 3.73, 11.599], [2.474, 9.021, 9.582], [7.954, 4.515, 6.229], [6.175, 6.61, 11.024], [3.749, 8.804, 8.666], [10.024, 2.492, 7.65], [2.183, 3.877, 6.098], [5.893, 5.164, 11.663], [4.959, 3.397, 8.044], [1.5, 2.274, 10.718], [9.517, 3.222, 11.677], [3.728, 3.622, 5.668], [8.817, 10.15, 6.365], [9.662, 0.844, 5.633], [1.021, 2.878, 5.503], [1.15, 9.013, 8.663], [6.599, 3.062, 10.109], [6.271, 6.426, 9.416], [2.187, 6.271, 8.156], [0.339, 4.273, 11.887], [4.212, 2.314, 12.075], [5.723, 0.973, 8.443], [1.368, 0.217, 12.518], [2.556, 10.471, 10.284], [6.803, 7.678, 8.516], [1.872, 5.429, 5.689], [10.202, 9.527, 9.147], [5.679, 7.827, 7.347], [3.907, 0.924, 12.851], [5.149, 3.364, 6.416], [10.038, 2.383, 6.022], [9.385, 9.998, 7.866], [8.171, 4.303, 7.844], [5.798, 0.552, 6.861], [4.313, 2.102, 10.448], [9.48, 3.697, 8.592], [8.848, 3.365, 5.482], [9.81, 1.947, 12.528], [4.233, 8.568, 7.151], [8.001, 8.759, 10.882], [9.299, 3.111, 10.066], [7.244, 10.468, 6.482], [8.555, 5.945, 5.712], [9.135, 7.288, 6.431], [3.03, 3.402, 12.412], [5.398, 2.377, 9.24], [8.223, 7.359, 7.79], [0.26, 7.228, 6.609], [1.817, 6.752, 6.645], [8.934, 8.699, 5.63], [1.253, 0.713, 10.961], [2.047, 1.588, 22.774], [6.359, 5.106, 19.162], [4.641, 3.338, 21.689], [1.161, 8.555, 19.07], [9.89, 6.838, 21.665], [4.906, 3.395, 19.548], [3.525, 5.086, 21.393], [7.432, 10.354, 19.281], [8.77, 5.089, 21.381], [9.975, 5.071, 15.454], [6.012, 3.342, 23.162], [8.454, 10.332, 23.199], [7.306, 1.586, 22.785], [10.206, 6.723, 19.491], [4.642, 6.84, 21.686], [8.815, 3.272, 17.863], [9.888, 10.338, 21.664], [3.198, 3.335, 23.21], [10.351, 5.045, 17.417], [2.218, 6.814, 19.278], [5.044, 8.512, 17.463], [7.307, 5.088, 22.782], [11.256, 3.337, 23.14], [2.051, 5.085, 22.775], [7.697, 1.563, 17.445], [8.749, 3.447, 15.645], [4.029, 6.757, 15.673], [6.051, 1.594, 21.203], [6.052, 8.588, 21.202], [8.455, 6.838, 23.196], [3.197, 6.838, 23.202], [10.104, 10.38, 19.498], [8.771, 8.587, 21.378], [11.299, 1.591, 21.184], [7.824, 5.089, 17.682], [10.165, 3.382, 19.499], [11.299, 8.592, 21.186], [10.212, 8.544, 17.7], [4.973, 1.723, 17.531], [7.308, 8.585, 22.78], [8.827, 6.892, 17.94], [8.455, 3.339, 23.198], [2.05, 8.589, 22.773], [4.901, 6.858, 19.517], [4.64, 10.341, 21.685], [6.011, 10.341, 23.157], [11.178, 6.39, 14.425], [3.196, 10.338, 23.206], [3.886, 3.537, 17.667], [7.417, 6.902, 19.399], [6.252, 1.534, 19.098], [4.912, 10.328, 19.517], [11.258, 6.839, 23.14], [6.011, 6.839, 23.162], [2.083, 10.454, 18.832], [6.254, 8.642, 19.103], [2.262, 8.342, 17.26], [3.741, 6.84, 17.67], [5.127, 5.141, 17.581], [1.152, 5.074, 19.011], [9.888, 3.339, 21.666], [11.412, 1.572, 19.124], [3.523, 1.59, 21.39], [11.299, 5.086, 21.188], [7.422, 3.261, 19.332], [3.526, 8.592, 21.392], [6.049, 5.092, 21.202], [10.29, 1.673, 17.461], [11.255, 10.344, 23.139], [8.77, 1.587, 21.387], [2.181, 3.103, 18.802], [8.872, 10.316, 17.755], [3.985, 3.305, 15.709], [11.37, 3.7, 14.952], [2.885, 5.074, 14.72], [6.299, 2.705, 15.7], [6.371, 7.38, 15.825], [7.687, 8.597, 17.518], [9.471, 8.475, 10.153], [10.258, 1.698, 14.85], [11.094, 6.583, 12.112], [2.52, 5.148, 17.388], [2.304, 10.42, 14.907], [8.998, 6.833, 15.862], [3.689, 10.307, 17.189], [11.0, 8.416, 15.517], [5.558, 9.966, 11.816], [9.505, 10.201, 15.746]]}, "run_times": ["melt and quench of 2 cells with the learned potential PET-MAD, 64 runs (160 atoms): 2,275 to 6,032 s each on 4 vCPUs (AMD EPYC, Intel Xeon).", "r²SCAN relaxation, 125 runs (160 atoms): 146 to 963 s each on 16 vCPUs (AMD EPYC, Intel Xeon).", "HSE06 single point, 4 runs (160 atoms): 442 to 851 s each on 16 vCPUs (AMD EPYC, Intel Xeon)."]}